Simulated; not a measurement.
{"formula": "YSnS", "space_group": "P4/nmm", "property": "Bader charges", "method": {"name": "r²SCAN, with Bader's analysis of the density", "program": "our DFT code", "known_error": "In our tests on over 100 crystals, our DFT code's and VASP's mean charges of an element differed by 0.01 e in the median, and by about 0.3 e at most, in perchlorates, where our DFT code's match a calculation with all the electrons."}, "notes": ["A Bader charge is not an oxidation state: in a salt it's usually smaller, and in an alloy it also counts how the atoms share the space.", "Our own script averages the atoms' charges, and gives any maximum of the density on a bond between two like atoms of a non-metal or metalloid to those atoms.", "Electrons between the atoms, as in an electride, count as an atom's unless the density has a maximum there.", "The values leave out spin–orbit coupling."], "structure": {"origin_choice": 2, "cell": {"a": 3.988, "c": 8.982}, "sites": [["Y", "2c", 0.25, 0.25, 0.3136], ["Sn", "2a", 0.75, 0.25, 0], ["S", "2c", 0.25, 0.25, 0.6222]], "relaxed_in": "r²SCAN", "starting_structure": "a calculated one from the Alexandria database"}, "values": {"mean_charges_e": {"Y": 1.9, "Sn": -0.47, "S": -1.43}, "mean_basin_volumes_Å3": {"Y": 15.6, "Sn": 28.1, "S": 27.7}}, "ground_state": {"method": "r²SCAN", "program": "our DFT code", "energy_above_hull_meV_per_atom": 79, "magnetic_order": "none"}, "run_times": {"this_property": ["Our DFT code, r²SCAN single point with Bader charges (6 atoms, 600 k-points): 22 s on 4 vCPUs (Intel Xeon)."]}}